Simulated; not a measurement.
{"formula": "Ag3In", "space_group": "Pm-3m", "property": "shifts of the vibrations at Γ with pressure", "method": {"name": "harmonic modes at Γ, from force constants by perturbation theory in r²SCAN, in cells with 2% less and more volume, with the shape and atoms relaxed", "program": "The DFT code, with our own scripts for the modes and their slopes", "known_error": "In our only test on a metal, Sb, the slope was nearly twice the measured one, while in 14 insulators without moments, half of 62 measured slopes, all under 10 cm⁻¹ per GPa, were met within 0.4."}, "notes": ["A Grüneisen parameter is −d ln ν/d ln V, and a slope is that times the frequency over the bulk modulus, both at zero pressure and 0 K.", "In our tests, two codes' Grüneisen parameters differed by up to 0.15 for lines above 170 cm⁻¹, and mostly by up to 0.4 for those from 90 to 150, and none under 90 was compared. For a line near 90 cm⁻¹ that pressure softens fast, they were −5.9 and −4.4.", "The k-points can move a metal's low modes far: in our tests a denser mesh raised one by half in one metal, and made a large imaginary one real in another.", "The remaining notes are on the crystal's structure and ground state.", "A real form can lie above another if it is made at high pressure or temperature. DFT can also misrank two forms, as r²SCAN puts rutile above anatase, and hcp Co above bcc."], "caution": "Some of these results are doubtful; see the notes after them.", "values": {"highest_mode_slope_cm-1_per_GPa": 4.6, "highest_mode_gruneisen_parameter": 2.8, "least_gruneisen_parameter_of_modes_from_50_cm-1": 2.8, "modes": [{"frequency_cm-1": 90, "symmetry": "T2u", "allowed_in": "neither Raman nor infrared", "gruneisen_parameter": 3.2, "slope_cm-1_per_GPa": 3.2, "kinetic_energy_and_motion": "Ag 100%"}, {"frequency_cm-1": 97, "symmetry": "T1u", "allowed_in": "infrared", "gruneisen_parameter": 2.8, "slope_cm-1_per_GPa": 3.0, "kinetic_energy_and_motion": "Ag 56%, In 44%"}, {"frequency_cm-1": 148, "symmetry": "T1u", "allowed_in": "infrared", "gruneisen_parameter": 2.8, "slope_cm-1_per_GPa": 4.6, "kinetic_energy_and_motion": "Ag 70%, In 30%"}], "bulk_modulus_GPa": 91}, "structure": {"cell": {"a": 4.186}, "sites": [["Ag", "3c", 0, 0.5, 0.5], ["In", "1a", 0, 0, 0]], "relaxed_in": "r²SCAN", "starting_structure": "a measured one from the Crystallography Open Database"}, "ground_state": {"method": "r²SCAN", "program": "dft", "energy_above_hull_meV_per_atom": 13, "magnetic_order": "none"}, "notes_on_the_results": {"notes": ["If it's really a metal, free electrons largely hide the infrared lines.", "A separate calculation of its harmonic spectrum, by frozen waves, found no imaginary mode at its own wavevectors.", "The remaining notes are on the crystal's structure and ground state.", "The crystal lies 13 meV per atom above another structure of this formula, one built by analogy with a form of Au₃In, in space group Pmmn."]}, "run_times": {"this_property": ["r²SCAN relaxation in a fixed cell, 3 runs (4 atoms, 2,916 k-points, 1 step): 8 s each on 4 vCPUs (AMD EPYC), summing to 24 s.", "r²SCAN DFPT Γ-point phonons with their ground state, 3 runs (4 atoms, 2,916 k-points): 90 s to 2.6 min each on 16 vCPUs (AMD EPYC), summing to 5.7 min.", "Together these used 93 vCPU-minutes."]}}